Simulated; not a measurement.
{"formula": "Sr(BH4)2", "space_group": "Pbcn", "property": "Seebeck coefficient against doping and temperature", "of": {"carriers": "holes"}, "method": {"name": "Boltzmann equation at a constant relaxation time, on HSE06's bands with spin–orbit coupling, as our own script fitted them to its levels and r²SCAN's", "program": "The DFT code and BoltzTraP2 26.3.1", "known_error": "In our only tests with gaps over 1 eV in r²SCAN, on three oxides and TiCoSb, whose gaps reach 2.2 eV, it fell short of all 14 measured coefficients, typically by a third. Our checks add no k-points between the lines that a note describes, so a value can occasionally be off by several times what they show, above all where many bands cross near an edge, as in a supercell."}, "notes": ["Each mass is that of one parabolic band with as many holes and the same conductivity or Seebeck coefficient.", "The values without an axis are for grains of all orientations side by side.", "While one sign of carrier conducts, the coefficient depends on how the relaxation time changes with energy, and not on its length. The second set of values has scattering in proportion to the density of states, which in doped crystals missed measurements by more, nearly always falling short, and sometimes had the wrong sign.", "Doping only moves the Fermi level in the static crystal's bands, which is crude at 10²¹ per cm³. Phonon drag and polarons are left out, and whether the crystal can be so doped or so heated isn't calculated.", "The remaining notes are on the crystal's structure and ground state.", "The gap in r²SCAN is typically 20 to 30% too narrow, by our tests."], "caution": "Some of these results are doubtful; see the notes after them.", "values": {"net_doping_per_cm3": [1e+18, 1e+19, 1e+20, 1e+21], "seebeck_coefficient_microvolt_per_K": {"300 K": [546, 350, 176, 85], "600 K": [682, 485, 294, 136], "900 K": [752, 554, 358, 176]}, "seebeck_coefficient_with_scattering_by_density_of_states_microvolt_per_K": {"300 K": [471, 275, 95, 13], "600 K": [580, 382, 191, 46], "900 K": [654, 456, 260, 87]}, "seebeck_coefficient_by_axis_microvolt_per_K": {"a": {"300 K": [530, 334, 159, 82], "600 K": [666, 468, 279, 131], "900 K": [741, 543, 348, 170]}, "b": {"300 K": [552, 357, 183, 80], "600 K": [682, 485, 293, 129], "900 K": [750, 552, 356, 174]}, "c": {"300 K": [554, 358, 185, 91], "600 K": [694, 496, 306, 145], "900 K": [760, 562, 366, 182]}}, "conductivity_over_relaxation_time_1e18_per_ohm_m_s": {"300 K": [0.017, 0.16, 1.5, 10], "600 K": [0.011, 0.11, 1.1, 8.4], "900 K": [0.008, 0.08, 0.78, 6.5]}, "conductivity_over_relaxation_time_by_axis_1e18_per_ohm_m_s": {"a": {"300 K": [0.016, 0.15, 1.3, 7.0], "600 K": [0.0092, 0.092, 0.86, 6.1], "900 K": [0.0061, 0.061, 0.59, 4.8]}, "b": {"300 K": [0.017, 0.17, 1.6, 11], "600 K": [0.012, 0.12, 1.1, 8.9], "900 K": [0.0084, 0.084, 0.82, 6.8]}, "c": {"300 K": [0.017, 0.17, 1.6, 12], "600 K": [0.013, 0.13, 1.2, 10], "900 K": [0.0095, 0.094, 0.93, 8.0]}}, "fermi_level_below_the_valence_band_top_eV": {"300 K": [-0.1, -0.04, 0.03, 0.15], "600 K": [-0.27, -0.15, -0.03, 0.12], "900 K": [-0.49, -0.31, -0.13, 0.07]}, "conductivity_mass_in_electron_masses": {"300 K": [1.7, 1.7, 1.9, 2.8], "600 K": [2.5, 2.5, 2.6, 3.4], "900 K": [3.5, 3.5, 3.6, 4.3]}, "seebeck_mass_in_electron_masses": {"300 K": [1.5, 1.5, 1.7, 3.0], "600 K": [2.2, 2.2, 2.3, 2.7], "900 K": [2.5, 2.5, 2.5, 2.6]}, "highest_power_factor_over_relaxation_time_1e10_W_per_m_K2_s": {"300 K": 7.2, "600 K": 16, "900 K": 20}, "doping_at_that_power_factor_per_cm3": {"300 K": 1e+21, "600 K": 8e+20, "900 K": 1e+21}, "seebeck_coefficient_at_that_power_factor_microvolt_per_K": {"300 K": 86, "600 K": 150, "900 K": 176}, "with_a_coefficient_of_at_least_100_microvolt_per_K": {"highest_power_factor_over_relaxation_time_1e10_W_per_m_K2_s": {"300 K": 6.7}, "doping_at_that_power_factor_per_cm3": {"300 K": 6e+20}, "seebeck_coefficient_at_that_power_factor_microvolt_per_K": {"300 K": 100}}, "gap_of_these_bands_eV": 7.11}, "structure": {"cell": {"a": 6.759, "b": 8.523, "c": 7.744}, "sites": [["Sr", "4c", 0, 0.1335, 0.25], ["B", "8d", 0.2105, 0.1529, 0.5765], ["H", "8d", 0.0358, 0.1166, 0.5823], ["H", "8d", 0.2068, 0.3934, 0.2072], ["H", "8d", 0.2079, 0.4044, 0.9513], ["H", "8d", 0.2095, 0.2956, 0.5654]], "relaxed_in": "r²SCAN", "starting_structure": "a calculated one from the Materials Cloud three-dimensional crystals database, as copied in the data set Massive Atomic Diversity"}, "ground_state": {"method": "r²SCAN", "program": "dft", "energy_above_hull_meV_per_atom": 0, "magnetic_order": "none"}, "notes_on_the_results": {"notes": ["The bands are r²SCAN's, corrected by a fit to HSE06's own levels at 37 k-points. Near the edges the fit misses a point that is left out of it by about 3 meV, on average.", "The bands have a gap of 7.11 eV, against a gap of 6.31 eV in r²SCAN with spin–orbit coupling.", "Within 0.3 eV of their top, the valence bands have maxima at Γ (one valley), at the zone-boundary point k = (0.5, 0.5, 0) (one valley, 0.14 eV lower), at Γ (one valley, 0.25 eV lower) and at Γ (one valley, 0.30 eV lower). Here k is in the reciprocal axes of the conventional cell. Valleys with a barrier of under 15 meV between them count as one. Where two bands cross, the interpolation can make the crossing look like a valley.", "The sums count the calculated bands' states within 1.2 eV of the band edges, with BoltzTraP2's limit on the Fermi function's argument (fd._FD_XMAX) set to 60. For the second set, our script finds the mean squared velocity at each energy in bins of 0.005 meV, on up to eight randomly shifted k-meshes.", "BoltzTraP2 interpolated the bands from 427 k-points that symmetry leaves distinct, and misses further points near the edges by about 2 meV. The crystal's lattice planes lie up to 8.5 Å apart, so each k-point near a band edge was put on a line of 12 across the zone, at right angles to those planes. As a check, the sums were repeated with lines of half as many, and with a Fourier series that is smoother from one line to the next, each time with other random shifts. That changes the given tables of Seebeck coefficients and conductivities by 2% or less, with a coefficient's size taken as at least 86 μV/K and at most 500.", "The highest power factor is sought among the dopings of 10¹⁷ to 10²¹ per cm³ that give the coefficient the carriers' own sign, and leave the Fermi level within 0.5 eV of the gap. At 900 K it is still rising at one of those limits. At 300 K its coefficient is under 100 μV/K in size, so the carriers' own conduction of heat would leave a poor thermoelectric."]}, "run_times": {"this_property": ["r²SCAN+SOC single point with band energies, 6 runs (44 atoms, 24 k-points): from 16 s (bands at 6 k-points) to 94 s (bands at 118 k-points) on 16 vCPUs, summing to 3.8 min.", "Gaussian-process model of a hybrid's correction to the bands, 3 runs: 2 to 3 s each on 4 vCPUs, summing to 7 s.", "HSE06+SOC single point with band energies, 2 runs (44 atoms, 12 k-points, light settings): 78 s (bands at 13 k-points) and 6.6 min (bands at 18 k-points) on 16 vCPUs.", "r²SCAN+SOC single point with band energies, 2 runs (44 atoms, 24 k-points): 2.6 min (bands at 128 k-points) and 4.3 min (bands at 127 k-points) on 16 vCPUs (Intel Xeon).", "BoltzTraP2, band interpolation and Boltzmann transport, 3 runs (44 atoms, 25 bands): from 47 s (427 irreducible k-points) to 51 s (299 irreducible k-points) on 4 vCPUs (AMD EPYC), summing to 2.4 min.", "BoltzTraP2, band interpolation and search for valleys (44 atoms, 25 bands, 178 irreducible k-points): 8 s on 4 vCPUs (AMD EPYC).", "Together these used 5.2 vCPU-hours."]}}